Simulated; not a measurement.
{"property": "core-level binding energies and their shifts (XPS)", "surface": "amorphous HfO₂ with 6.7 OH per nm²", "species": "BF3 (boron trifluoride), adsorbed whole. Its B is bonded to 1 O of the surface; 1 of its F is bonded to 1 Hf of the surface. It accepts 2 hydrogen bonds. Within the slab 1 O–H bond opened and 1 O–H bond formed.", "structure_from": "r²SCAN+rVV10 in our DFT code relaxed it, after a search with a learned potential. It's the lowest structure found in which the adsorbate stays whole, and its reactions, which may lead lower, weren't searched for. In that functional it lies at -2.00 eV from the clean slab and the free adsorbate.", "series": ["Core levels after adsorption of compounds of B on amorphous HfO₂ with 6.7 OH per nm², changing the ligands", "Core levels after adsorption of the compounds MF3 on amorphous HfO₂ with 6.7 OH per nm², changing the central atom M", "Core levels after adsorption of BF3 on hydroxylated amorphous oxides, changing the oxide", "Core levels after adsorption of BF3 on hydroxylated HfO₂, changing its form and face"], "slab": "The slab was cut from a glass that the learned potential PET-MAD-S 1.6 quenched from the melt, and that r²SCAN+rVV10 relaxed to zero stress. Its lower part is held, and carries three split water molecules. That potential placed the water, and annealed the slab, and r²SCAN+rVV10 then chose among several forms. Here its cell has 63 O, 28 Hf, 14 H, B and 3 F in all, on 1.19 nm², which makes 0.84 of the added species per nm². This is one patch of 1.2 nm² of one glass, whose sites differ from each other and from other patches'.", "definition": "A binding energy is the energy that takes one electron out of that atom's core shell, with the other electrons relaxed and the nuclei held, as in the main line of an X-ray photoelectron spectrum (XPS). It counts from the clean face's vacuum level, with the substrate's own lines held where they are on the clean face, as spectra are aligned in practice. A measured spectrum counts from the sample's Fermi level, and so lies several eV lower, so it's the distances between the lines here, the substrate's included, that compare with one. A shift is this line less the other, so that a positive one is a higher binding energy. Its initial-state part is the change in the depth of the shell's Kohn–Sham level without a hole, and its final-state part is the rest, which is negative where the hole is better screened. Satellites, multiplets and vibrations are left out.", "method": "Plane-wave PAW DFT in VASP 6.6.1, in r²SCAN, HSE06 and PBEsol, all on that one structure, with a cutoff of 450 eV, real-space projectors, Gaussian smearing of 0.05 eV, the Γ point, and the Coulomb kernel cut off across the vacuum. The PAW files are O, Hf_sv_GW, H, B and F. Each energy is the difference of two self-consistent total energies, with and without the hole (ΔSCF). The hole is spherical and has no spin, and the rest of the core is frozen. The runs have no spin. The electron leaves the slab. Our own classical correction turns the thin slab, with a hole in every cell, into a thick solid with one hole. It treats the hole as a charge in a layered dielectric (after Komsa and Pasquarello, Phys. Rev. Lett. 110, 095505, 2013), whose permittivity is the slab's own answer to a field in r²SCAN. With a hole the bands' fillings are held, with few or no empty bands, so VASP's warnings of too few bands and of their order are expected. The energy is minimised until a step gains under 3 meV, or for at most 16 steps (twice, if those still gain over 30), in PBEsol from the ground state's orbitals, and then in each other functional from the last one's. That aims at the state which grows out of the ground state, though where the hole pulls an empty level down, electrons can drift into it. Charges are Bader's, from critic2, and count the hole's own. They're only a rough guide to a shift, since a hole makes its atom's basin swell, and the border between two atoms of one element moves easily. So a species' gain of Bader electrons overstates what the hole draws from the slab, most of all where its atom is bonded to the surface. A bond here is a distance within about 0.4 Å of the sum of two covalent radii.", "scale": "The calculation gives only differences, so each functional is made to match one measured line of each element, which no shift depends on: B 1s at 199.98 eV in BCl3 gas (as given by Beach, 1985); F 1s at 694.31 eV in HF gas (as given by Beach, 1985); Hf 4f7/2 at 14.2 eV from the Fermi level in hafnium (as given by the X-Ray Data Booklet), with HSE06 made to match r²SCAN on HfCl4 gas instead; O 1s at 539.9 eV in H2O gas (as given by Ozaki et al., 2016). ", "known_errors": "Our lab check was on OH, water and small molecules on oxides, half of them on TiO₂. r²SCAN missed 14 measured shifts between two lines of one element in one sample by 0.30 eV on average, or 11% of their mean size (HSE06 by 0.31 eV and PBEsol by 0.29 eV), and by 1.1 at most, and had the right sign in 14 of the 14 of 0.2 eV or more. It missed 4 distances between lines of unlike elements by 0.34 eV on average, or 0.16% (HSE06 by 0.26 eV and PBEsol by 0.53 eV), and by 0.5 at most. That met our own marks. It had no case like this one, with such a species on this sort of substrate, so these values' errors may be larger. A transition metal's own line in a compound is less sure: r²SCAN missed 6 measured shifts of Ti, Cr, Fe and Co between gases by 0.45 eV on average, or 18% (HSE06 by 0.30 eV). The scale of Hf is set in a metallic crystal, and carries over to other materials less well. On such scales r²SCAN's binding energies of gases were off from measurements by -0.1 to +0.1 eV for Sn, -1.2 to -0.3 eV for Ti, -1.1 to -0.3 eV for Cr, +0.3 to +0.4 eV for Fe and +0.2 to +0.9 eV for Co (at most 0.3%), and no other element was tested. A distance between such a line and another element's has that error too, and shifts between like compounds should be surer. On the molecules by which we chose the PAW files, r²SCAN's shifts differed on average from those of all-electron PySCF, whose whole core relaxes, by 0.10 eV for B (3%; 5 molecules; 0.12 eV in the final-state part alone), 0.03 eV for F (3%; 8 molecules; 0.01 eV in the final-state part alone), 0.04 eV for Hf (2%; 3 molecules; 0.25 eV in the final-state part alone) and 0.03 eV for O (2%; 8 molecules; 0.05 eV in the final-state part alone). In tests on a few insulators and semiconductors, a line moved by 0.03 eV on average and 0.16 at most with the holes twice as far apart, at the same coverage (21 holes, in PBEsol); by 0.03 eV on average and 0.10 at most with a thicker slab (9 holes, in PBEsol); by 0.01 eV on average and 0.08 at most with a finer k-mesh (15 holes, in PBEsol); by 0.03 eV on average and 0.13 at most with a cutoff of 600 eV and exact projectors (9 holes, in r²SCAN). Between our thin slabs of one compound, the distance of the substrate's own lines from each other varies by up to about 0.4 eV (0.7 in SrTiO₃). No shift of a surface species from a free molecule was checked against measurements, and such a one also has the error of the face's vacuum level. The lines are for this coverage, and include the field of the species in the other cells. In three PBEsol tests outside metals, a quarter of the coverage moved a line by 0.14 to 0.37 eV, or 14 to 27% of the species' change to the vacuum level. A line also depends on its structure: bonds 0.02 Å shorter moved one molecule's Hf 4f by 0.22 eV.", "substrate": {"about": "Its own lines are of a hole on one atom near the clean slab's middle, which is only 6 Å under its outermost atoms, moved by their initial-state shifts to the mean of that element's atoms there.", "binding_energy_eV": {"Hf 4f7/2": {"r²SCAN": 20.53, "HSE06": 20.5, "PBEsol": 20.19}, "O 1s": {"r²SCAN": 534.35, "HSE06": 534.35, "PBEsol": 534.51}}, "standard_deviation_of_those_atoms'_levels_in_r²SCAN_eV": {"Hf": 0.2, "O": 0.3}, "electronic_permittivity_in_the_slab's_middle_in_r²SCAN": 4.4, "change_of_the_vacuum_level_from_the_clean_face's_in_r²SCAN_eV": 0.47}, "lines": [{"line": "B 1s", "atom": "B1", "which_is": "B in BF3, bonded to 3 F, and to O of the surface", "atoms_like_it_with_itself": 1, "bond_lengths_ang": {"F": [1.38, 1.4, 1.49], "surface O": [1.43]}, "height_over_the_clean_face's_outermost_heavy_atom_ang": -0.6, "binding_energy_eV": {"r²SCAN": 198.63, "HSE06": 198.55, "PBEsol": 198.51}, "shifts": [{"from": "free BF3's B bonded to 3 F", "eV": {"r²SCAN": -4.28, "HSE06": -4.31, "PBEsol": -4.23}, "initial-state_part_in_r²SCAN_eV": -1.76, "final-state_part_in_r²SCAN_eV": -2.52}], "in_r²SCAN": {"bader_charge_without_and_with_the_hole_e": [2.45, 2.29], "species'_gain_of_bader_electrons_with_the_hole": 0.48, "correction_for_the_hole's_images_already_included_eV": 2.73}}, {"line": "F 1s", "atom": "F2", "which_is": "F in BF3, bonded to B, and to Hf of the surface", "atoms_like_it_with_itself": 1, "bond_lengths_ang": {"B": [1.49], "surface Hf": [2.28]}, "height_over_the_clean_face's_outermost_heavy_atom_ang": -1.1, "binding_energy_eV": {"r²SCAN": 690.71, "HSE06": 690.68, "PBEsol": 690.65}, "shifts": [{"from": "free BF3's F bonded to B", "eV": {"r²SCAN": -4.1, "HSE06": -4.14, "PBEsol": -4.14}, "initial-state_part_in_r²SCAN_eV": -1.79, "final-state_part_in_r²SCAN_eV": -2.31}], "in_r²SCAN": {"bader_charge_without_and_with_the_hole_e": [-0.83, -0.03], "species'_gain_of_bader_electrons_with_the_hole": 0.16, "correction_for_the_hole's_images_already_included_eV": 2.67}}, {"line": "F 1s", "atom": "F3", "which_is": "F in BF3, bonded to B", "atoms_like_it_with_itself": 2, "bond_lengths_ang": {"B": [1.38]}, "hydrogen_bonds": ["accepted from O, 2.13 Å from the H"], "height_over_the_clean_face's_outermost_heavy_atom_ang": 0.4, "binding_energy_eV": {"r²SCAN": 690.85, "HSE06": 690.82, "PBEsol": 690.81}, "shifts": [{"from": "free BF3's F bonded to B", "eV": {"r²SCAN": -3.96, "HSE06": -3.99, "PBEsol": -3.97}, "initial-state_part_in_r²SCAN_eV": -2.24, "final-state_part_in_r²SCAN_eV": -1.72}], "in_r²SCAN": {"bader_charge_without_and_with_the_hole_e": [-0.85, -0.01], "species'_gain_of_bader_electrons_with_the_hole": 0.13, "range_of_the_like_atoms'_initial-state_shifts_from_this_one_eV": [0.0, 0.15], "correction_for_the_hole's_images_already_included_eV": 2.88}}, {"line": "Hf 4f7/2", "atom": "Hf4", "which_is": "surface Hf bonded to 6 O, and to F of the species", "atoms_like_it_with_itself": 1, "bond_lengths_ang": {"O": [1.99, 2.06, 2.08, 2.14, 2.22, 2.32], "species F": [2.28]}, "height_over_the_clean_face's_outermost_heavy_atom_ang": -3.3, "binding_energy_eV": {"r²SCAN": 20.94, "HSE06": 20.94, "PBEsol": 20.57}, "shifts": [{"from": "the substrate's own line", "eV": {"r²SCAN": 0.41, "HSE06": 0.44, "PBEsol": 0.39}, "initial-state_part_in_r²SCAN_eV": 0.3, "final-state_part_in_r²SCAN_eV": 0.11}], "in_r²SCAN": {"bader_charge_without_and_with_the_hole_e": [2.64, 2.78], "correction_for_the_hole's_images_already_included_eV": 2.36}}, {"line": "O 1s", "atom": "O5", "which_is": "surface O bonded to 2 Hf, and to B of the species", "atoms_like_it_with_itself": 1, "bond_lengths_ang": {"Hf": [2.14, 2.15], "species B": [1.43]}, "height_over_the_clean_face's_outermost_heavy_atom_ang": -1.8, "binding_energy_eV": {"r²SCAN": 535.63, "HSE06": 535.66, "PBEsol": 535.68}, "shifts": [{"from": "the substrate's own line", "eV": {"r²SCAN": 1.28, "HSE06": 1.31, "PBEsol": 1.17}, "initial-state_part_in_r²SCAN_eV": 0.35, "final-state_part_in_r²SCAN_eV": 0.93}], "in_r²SCAN": {"bader_charge_without_and_with_the_hole_e": [-1.47, -0.85], "correction_for_the_hole's_images_already_included_eV": 2.56}}, {"line": "O 1s", "atom": "O6", "which_is": "surface O bonded to 2 H and Hf", "atoms_like_it_with_itself": 1, "bond_lengths_ang": {"H": [0.98, 1.02], "Hf": [2.16]}, "hydrogen_bonds": ["donated to O, 1.57 Å from the H", "donated to F, 1.70 Å from the H"], "height_over_the_clean_face's_outermost_heavy_atom_ang": -1.2, "binding_energy_eV": {"r²SCAN": 537.88, "HSE06": 537.9, "PBEsol": 537.77}, "shifts": [{"from": "the substrate's own line", "eV": {"r²SCAN": 3.53, "HSE06": 3.55, "PBEsol": 3.26}, "initial-state_part_in_r²SCAN_eV": 1.8, "final-state_part_in_r²SCAN_eV": 1.73}], "in_r²SCAN": {"bader_charge_without_and_with_the_hole_e": [-1.38, -0.89], "correction_for_the_hole's_images_already_included_eV": 2.65}}], "agreement_of_the_functionals": {"shifts_whose_sign_they_agree_on": 6, "shifts_whose_sign_they_disagree_on": 0, "their_mean_span": "0.10 eV, or 4% of the shifts' mean size"}, "clean_face's_top_atoms'_binding_energies_in_r²SCAN_eV": ["O bonded to H and 2 Hf, 2.6 Å deep: 535.39", "O bonded to H and 2 Hf, 1.3 Å deep: 536.52", "Hf bonded to 6 O, 3.3 Å deep: 20.79", "O bonded to H and Hf, 1.5 Å deep: 535.20", "Hf bonded to 7 O, 3.3 Å deep: 20.74", "O bonded to 3 Hf, 3.4 Å deep: 534.43", "O bonded to 4 Hf, 3.5 Å deep: 533.94", "O bonded to 4 Hf, 3.2 Å deep: 534.44"], "structure": {"about": "In Å, with z along the outward normal. The atoms with lines are numbered, and the rest of the species and the slab's nearest atoms follow.", "cell_ang": [[11.045, 0.0, 0.0], [-0.301, 10.819, 0.0], [0.0, 0.0, 24.0]], "atoms": ["B1 0.00 0.00 0.00", "F2 1.30 0.52 -0.50", "F3 -0.50 0.89 0.93", "Hf4 0.75 0.14 -2.68", "O5 -0.77 -0.11 -1.20", "O6 -0.01 -3.61 -0.63", "F 0.26 -1.24 0.59", "H 0.10 -2.74 -0.20", "H -0.71 -4.18 -0.14", "O -0.14 -0.40 -4.38", "O 1.71 1.70 -3.62", "O 2.77 -0.36 -2.61", "H -1.50 2.69 0.37", "Hf -2.26 1.30 -1.86", "Hf 0.63 -4.22 -2.60", "O -0.63 1.85 -2.89", "O 1.04 -2.15 -2.99", "O -0.99 -5.46 -2.15", "O -1.74 -5.20 0.45", "O -2.09 2.84 -0.38", "O -2.73 0.11 -3.40", "H -1.25 -5.71 1.10", "O -3.81 -0.12 -1.24", "O 2.65 -4.04 -2.30", "Hf 3.63 1.03 -3.95", "Hf 0.54 -2.14 -5.16", "Hf 0.33 3.08 -4.32", "H -1.08 -5.91 -3.08", "Hf 3.32 -2.26 -3.16"]}, "run_times": ["the ground state of a slab in VASP, in PBEsol and then r²SCAN and then HSE06, with its answer to a field (109 atoms): 3,016 s on 16 vCPUs (AMD EPYC).", "a core hole of a slab in VASP, in PBEsol and then r²SCAN and then HSE06, 6 runs (109 atoms): 1,228 to 1,522 s each on 16 vCPUs (AMD EPYC, Intel Xeon)."]}